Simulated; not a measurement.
{"material": "amorphous Ge₁₆Se₇₅Te₉", "nominal_atomic_percent": {"Ge": 16.0, "Se": 75.0, "Te": 9.0}, "how_its_cells_were_made": "A learned potential (a NEP) cooled 6 melts of about 100 atoms (starting temperature 1200 K) at 0.7 K/ps, under 0.3 GPa, and another, PET-MAD, annealed them. VASP, in r²SCAN+rVV10 without spin, then relaxed each glass's atoms and volume at 0 K. The melts were cooled under a load, which was chosen to bring six trial glasses near their measured densities. So fast a quench leaves more disorder than a real glass has, and the composition may really crystallise or unmix.", "cell": "Number 2 of 6. One cell's values scatter about the glass's.", "atoms_in_the_cell": {"Ge": 16, "Se": 75, "Te": 9}, "structure": {"method": "A learned potential's quench, last relaxed in r²SCAN+rVV10 by our DFT code.", "cubic_cell_side_angstrom": 14.555, "positions_angstrom": {"Ge": [[0.16, 11.7, 5.02], [10.24, 8.31, 0.96], [0.63, 8.43, 3.68], [5.87, 3.94, 4.06], [11.96, 3.2, 10.22], [8.95, 1.72, 9.6], [12.94, 9.2, 6.54], [9.38, 9.15, 6.09], [8.95, 12.07, 5.41], [10.75, 3.11, 6.79], [3.23, 3.41, 7.26], [12.22, 6.06, 8.17], [14.46, 5.02, 1.27], [9.72, 0.27, 4.09], [8.29, 5.2, 1.89], [12.59, 10.18, 13.8]], "Se": [[11.31, 5.34, 6.1], [3.19, 3.94, 9.57], [7.37, 12.52, 1.01], [11.22, 2.02, 4.74], [1.61, 1.94, 2.5], [5.18, 2.11, 6.98], [0.19, 4.3, 6.25], [14.07, 6.35, 3.23], [7.02, 14.06, 13.69], [1.19, 2.26, 6.86], [1.18, 8.48, 13.7], [2.87, 0.0, 8.57], [8.98, 7.66, 13.58], [4.78, 9.18, 11.86], [10.87, 12.76, 4.22], [4.29, 0.75, 0.56], [11.37, 8.76, 4.82], [14.02, 2.96, 2.43], [5.8, 9.81, 8.13], [4.06, 8.34, 7.56], [10.57, 2.58, 1.2], [7.79, 11.8, 10.71], [12.76, 5.12, 14.12], [8.23, 3.88, 3.87], [8.97, 3.86, 0.05], [8.14, 9.81, 13.09], [3.65, 12.77, 5.4], [9.85, 6.77, 2.72], [8.45, 7.26, 7.21], [12.27, 1.99, 8.21], [12.05, 8.39, 8.56], [4.34, 12.95, 7.62], [4.5, 9.22, 3.33], [2.78, 7.8, 2.76], [14.07, 10.45, 3.06], [2.07, 5.39, 0.37], [14.45, 13.98, 4.64], [12.23, 13.5, 11.06], [12.63, 11.29, 10.39], [14.05, 3.05, 11.32], [0.94, 8.94, 9.85], [4.54, 13.26, 11.2], [4.97, 4.17, 1.9], [1.04, 13.45, 9.4], [12.57, 8.19, 0.52], [5.43, 5.67, 5.59], [2.31, 10.85, 5.6], [9.6, 14.19, 8.68], [8.74, 13.13, 12.41], [11.35, 9.88, 11.77], [7.83, 10.14, 4.55], [3.09, 5.27, 5.74], [13.05, 2.84, 13.44], [3.89, 11.09, 1.92], [11.05, 5.38, 10.09], [9.6, 11.05, 7.48], [2.82, 13.57, 14.4], [3.03, 7.71, 9.54], [10.3, 2.16, 11.53], [4.94, 1.83, 4.66], [6.16, 6.12, 1.34], [9.83, 10.46, 1.86], [14.49, 5.34, 8.37], [9.39, 0.61, 1.73], [0.34, 10.7, 13.45], [2.13, 3.74, 13.19], [7.74, 14.13, 5.29], [6.75, 1.64, 10.49], [7.45, 8.39, 9.01], [5.91, 9.86, 13.83], [5.58, 12.62, 2.5], [7.4, 13.39, 9.0], [0.49, 8.15, 6.06], [13.26, 11.49, 6.89], [8.63, 3.26, 7.79]], "Te": [[13.71, 13.85, 13.12], [6.85, 4.07, 11.36], [4.32, 2.5, 13.27], [0.18, 7.34, 11.62], [3.19, 11.15, 11.28], [1.9, 14.15, 11.94], [0.95, 14.1, 2.22], [5.34, 5.35, 9.47], [11.49, 12.06, 0.62]]}}, "density": {"method": "The volume that VASP's r²SCAN+rVV10 gave after the learned potential's quench.", "known_error": "It was about 4% under the measured density in 32 chalcogenide glasses and films.", "g_per_cm3": 4.43}, "thermal_conductivity": {"method": "Calculated by the harmonic theory of Allen and Feldman, in r²SCAN+rVV10 without spin, by our plane-wave PAW DFT code. That relaxed the cell's atoms again at its volume, to 0.003 eV/Å, and found its force constants by perturbation theory, at 300 eV and Γ. They were interpolated to 4×4×4 wavevectors, with the long-ranged forces of the Born charges. A mode's diffusivity sums its couplings to the others by the heat flux, and we gave that sum's delta function a Gaussian's standard deviation of 0.35 meV, which is four spacings of the lower half of the modes. The modes have Bose–Einstein statistics, and the structure is frozen at every temperature. Anharmonicity, the long free paths of sound waves, any electrons' heat and a film's interfaces are left out.", "known_error": "It usually reads low, and it failed its check on changes. For about 35 chalcogenide glasses and films at room temperature, it gave a median of about 0.75 of the measured value, and 0.6 to 1.15 for eight in ten. Most bulk selenides read about 0.7, as did Ge₂Sb₂Te₅, the best-measured film, while one laboratory's films and two Te-rich glasses mostly read high. It followed the changes among bulk Ge–Ga–Se glasses, but among like tellurides it did worse than assuming none. Other temperatures are unchecked, and many such glasses soften or crystallise below 600 K.", "at_300_k_w_per_m_k": 0.137, "along_x_y_and_z_at_300_k_w_per_m_k": [0.144, 0.139, 0.129], "by_temperature_w_per_m_k": {"100 K": 0.125, "150 K": 0.132, "200 K": 0.135, "250 K": 0.136, "300 K": 0.137, "400 K": 0.138, "500 K": 0.139, "600 K": 0.139}}, "dielectric_response": {"method": "Perturbation theory in r²SCAN+rVV10 by our DFT code, on one shifted k-point, with the ions' part from the harmonic modes at Γ. One soft mode can dominate that part in a cell.", "known_error": "These weren't checked against measurements, and defect levels in a quenched cell's gap can inflate them. In 99 chalcogenide cells the electronic constant was a median 6% above that of a method in VASP, and the static one 9%. In this cell, the program warned that the k-points may be too few for this response.", "electronic_dielectric_constant": 7.71, "static_dielectric_constant": 9.9, "mean_born_charges_e": {"Ge": 2.48, "Se": -0.6, "Te": 0.57}}, "run_times": ["r²SCAN+rVV10 relaxation, perturbation theory with a field and Allen–Feldman sums in our DFT code (100 atoms): 1,188 s on 16 vCPUs (AMD EPYC)."]}